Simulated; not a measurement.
{"formula": "Sb2S3", "space_group": "C2/m", "property": "effective masses", "method": {"name": "r²SCAN+rVV10 without spin–orbit coupling or phonons, as the bare bands' conductivity masses, averaged over each edge's carriers at 300 K", "program": "The DFT code and BoltzTraP2 26.3.1", "known_error": "In our tests against HSE06 with spin–orbit coupling, r²SCAN's mean masses were 8% off for the electrons of 12 semiconductors and 13% off for the holes of nine, which were mostly too light."}, "notes": ["A carrier's mass is the harmonic mean over directions.", "The distance to the next band is the least at one k-point, among the states within 0.1 eV of the edge.", "Spin–orbit coupling on its heavy atoms can change the masses markedly.", "Coordinates of k are in the reciprocal axes of the conventional cell.", "The remaining notes are on the crystal's structure and ground state.", "The gap in r²SCAN+rVV10 is typically 20 to 30% too narrow, by our tests."], "caution": "The crystal's structure or ground state is in some doubt; see the notes after the results.", "values": {"electron_mass_mₑ": 0.32, "electron_masses_by_direction_mₑ": {"at 5° from the normal to the ab plane": 0.3, "along b": 0.31, "at 5° from a": 0.37}, "electron_density_of_states_mass_mₑ": 0.34, "effective_density_of_conduction_states_at_300_K_per_cm3": 5e+18, "conduction_bottom_at": "zone-boundary point k = (1, 0, 0)", "distance_to_the_next_conduction_band_eV": 0.41, "hole_mass_mₑ": 0.96, "hole_masses_by_direction_mₑ": {"at 38° from c": 0.55, "along b": 1.0, "at 38° from the normal to the bc plane": 3.3}, "hole_density_of_states_mass_mₑ": 1.6, "effective_density_of_valence_states_at_300_K_per_cm3": 5.1e+19, "valence_top_at": "zone-boundary point k = (1, 0, 0)", "distance_to_the_next_valence_band_eV": 0.18}, "structure": {"cell": {"a": 13.762, "b": 3.805, "c": 11.176, "beta": 80.95}, "sites": [["Sb", "4i", 0.1284, 0, 0.4894], ["Sb", "4i", 0.2847, 0, 0.8319], ["S", "4i", 0.1342, 0, 1.0729], ["S", "4i", 0.2925, 0, 0.3682], ["S", "4i", 0.4263, 0, 0.6556]], "relaxed_in": "r²SCAN+rVV10", "starting_structure": "a guess, made by putting other elements into a known structure and scaling its cell"}, "ground_state": {"method": "r²SCAN+rVV10", "program": "dft", "energy_above_hull_meV_per_atom": 50, "magnetic_order": "none"}, "notes_on_the_results": {"notes": ["The remaining notes are on the crystal's structure and ground state.", "The crystal's relaxation moved far from the starting structure.", "Started from a learned potential's guess instead, DFT relaxes the crystal into another form, with space group C2/m and 26.08 Å³ per atom, which is 12 meV per atom lower.", "The crystal lies 50 meV per atom above another structure of this formula, one from the Materials Project in space group Pnma."]}, "run_times": {"this_property": ["r²SCAN+rVV10 single point with band energies, 6 runs (10 atoms, 36 k-points): from 6 s (bands at 92 k-points) to 11 s (bands at 320 k-points) on 16 vCPUs (AMD EPYC), summing to 52 s.", "BoltzTraP2, band interpolation and Boltzmann transport (10 atoms, 5 bands, 644 irreducible k-points): 25 s on 4 vCPUs (AMD EPYC).", "Together these used 16 vCPU-minutes."]}}